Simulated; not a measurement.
{"formula": "TiNiSn", "space_group": "Pnma", "property": "optical response and colour of a metal", "method": {"name": "r²SCAN", "program": "dft", "known_error": "In our tests on 21 metals, its reflectance near 633 nm missed the measured one by 4 percentage points in the median, but by 19 to 28 in copper, TiN and AuAl₂, and in an earlier test by 38 in VN."}, "notes": ["The spectrum is that of independent particles, without local fields or spin–orbit coupling. The free electrons' damping isn't calculated, but taken as 0.1 eV. The transitions between bands are smeared by 0.1 eV, and their lifetimes, which would smooth peaks and dips, are left out.", "A reflectance is a flat surface's at normal incidence, and the colour is that of its mirror reflection in daylight. They and ε are means over polarisations. The film is free-standing and has that mean ε, and the sunlight is AM1.5G. The sphere is far smaller than the wavelength, and a value for a range is a mean over photon energy. The dip is the lowest clear local minimum from 390 to 750 nm, and its place is only rough.", "The lowest plasmon is taken as the first energy at which ε₁ rises through zero with an ε₂ under 2, or under 5 if that zero is sharp. The strongest peak of energy loss can lie far higher. Over 8 eV ε₁ often grazes zero, so the plasmon can be many eV wide, and another zero could have counted. Its energy hasn't been tested against measurement."], "caution": "The crystal's structure or ground state is in some doubt; see the notes after the results.", "structure": {"cell": {"a": 6.494, "b": 4.169, "c": 7.313}, "sites": [["Ti", "4c", 0.0045, 0.25, 0.2338], ["Ni", "4c", 0.1325, 0.25, 0.572], ["Sn", "4c", 0.2399, 0.25, 0.9085]], "relaxed_in": "r²SCAN", "starting_structure": "a guess, made by putting other elements into a known structure and scaling its cell"}, "values": {"unscreened_plasma_energy_of_free_electrons_eV": 2.1, "least_unscreened_plasma_energy_over_polarisations_eV": 1.92, "polarisation_of_plasmon_and_onset": "along b", "lowest_plasmon_eV": 16.02, "interband_onset_eV": null, "reflectance_percent": {"450 nm": 45, "550 nm": 45, "633 nm": 50, "650 nm": 51}, "permittivity_at_633_nm": {"ε1": 2.8, "ε2": 18}, "dip_in_reflectance": {"wavelength_nm": 480, "reflectance_percent": 43}, "interband_ε2": {"0.5 eV": 46, "0.75 eV": 37, "1 eV": 28, "1.25 eV": 26, "1.5 eV": 24, "2 eV": 17, "3 eV": 17, "5 eV": 8.9}, "colour_CIELAB": {"L*": 73, "a*": 2, "b*": 1, "C*": 2}, "sunlight_absorbed_by_an_opaque_piece_percent": 49, "daylight_through_a_10_nm_film_percent": 28, "width_of_hyperbolic_range_eV": 0.0, "absorption_of_a_small_sphere_in_water_um2_per_um3": {"400 to 700 nm": 13, "700 to 1350 nm": 4.9}, "mean_interband_ε2_from_800_to_2500_nm": 32}, "ground_state": {"method": "r²SCAN", "program": "dft", "energy_above_hull_meV_per_atom": 232, "magnetic_order": "none"}, "notes_on_the_results": {"notes": ["The free electrons' plasma energy is 2.10 eV (2.1 along a, 2.3 along b and 1.9 along c). The plasmon is given for light polarised along b, where the crystal conducts best. That polarisation's ε₁ first rises through zero at 0.37 eV, but with an ε₂ of 51 that is too damped to count as a plasmon. The lowest zero that is sharp, or has little loss, is the plasmon at 16.02 eV.", "For light polarised along b, the ε₂ of the transitions between bands is already over 1 at 0.3 eV, the lowest energy that is looked at, so no onset is given. A clear window, in which it stays under 1 just above the plasmon, is looked for only where the plasmon lies under 5 eV.", "At 633 nm, by axis, ε is 4.2 + 17i along a, 5.4 + 20i along b and −1.4 + 18i along c. Depending on the polarisation, it reflects 48% along a, 50% along b and 53% along c, a contrast of 6 points by the unrounded values.", "The absorption of a small sphere of it in water has no strong, clear peak between 0.5 and 5 eV, but rises to 58 μm² per μm³ by 5 eV. The sphere's plasmon needs ε₁ near −3.5 and a small ε₂.", "From 3.52 eV to 4.27 eV, ε₁ is negative for one polarisation and positive for another, and that is the widest of several such stretches. But to count as hyperbolic it has to be larger in size than ε₂ in both, and no such range is 0.05 eV wide. Within that stretch it comes nearest at 3.76 eV, where ε is 0.49 + 14i along a, −0.84 + 13i along b and 1.7 + 13i along c.", "The remaining notes are on the crystal's structure and ground state.", "Started from a learned potential's guess instead, DFT relaxes the crystal into another form, with space group P6_3/mmc and 15.87 Å³ per atom, which is 40 meV per atom lower.", "The crystal lies 232 meV per atom above another structure of this formula, one from the Materials Project in space group F-43m."]}, "run_times": {"this_property": ["r²SCAN single point with independent-particle optics (12 atoms, 320 k-points, 160-point k-mesh for the optics, 190 bands, k·p interpolation between the k-points): 3.9 min on 4 vCPUs (Intel Xeon)."]}}